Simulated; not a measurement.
{"formula": "CuRhIrS4", "space_group": "Imma", "property": "electric field gradients and quadrupole couplings", "method": {"name": "r²SCAN", "program": "dft", "known_error": "These runs use's own PAW data, which differ from the ground state's."}, "notes": ["The gradients are for atoms at rest. Vzz is the tensor's principal value of largest size. A coupling is the size of eQVzz/h, for the isotope's tabulated quadrupole moment Q (Stone, IAEA, INDC(NDS)-0833, 2021). A site's number counts its element's sites in the structure's order.", "Spin–orbit coupling is left out, which can move the gradients at and beside Ir. In our tests it moved some heavy elements' by next to nothing, and Bi's in Bi₂Se₃ by over half."], "caution": "Some of these results are doubtful; see the notes after them.", "values": {"sites": {"Cu": {"Vzz_1e21_V_per_m2": 0.91, "asymmetry": 0.78, "isotope": "63Cu", "quadrupole_coupling_size_MHz": 4.84, "highest_NQR_line_MHz": 2.65}, "Rh": {"Vzz_1e21_V_per_m2": -3.54, "asymmetry": 0.13}, "Ir": {"Vzz_1e21_V_per_m2": -14.0, "asymmetry": 0.09, "Vzz_axis": "at 48° to its shortest bond (to S)", "isotope": "191Ir", "quadrupole_coupling_size_MHz": 275, "highest_NQR_line_MHz": 138}, "S1": {"Vzz_1e21_V_per_m2": -1.62, "asymmetry": 0.32, "isotope": "33S", "quadrupole_coupling_size_MHz": 2.72, "highest_NQR_line_MHz": 1.38}, "S2": {"Vzz_1e21_V_per_m2": -1.49, "asymmetry": 0.09, "isotope": "33S", "quadrupole_coupling_size_MHz": 2.5, "highest_NQR_line_MHz": 1.25}}}, "structure": {"cell": {"a": 6.88, "b": 7.026, "c": 9.815}, "sites": [["Cu", "4e", 0, 0.25, 0.6281], ["Rh", "4c", 0.25, 0.25, 0.25], ["Ir", "4a", 0, 0, 0], ["S", "8h", 0, 0.0176, 0.2404], ["S", "8i", 0.2302, 0.25, 0.0083]], "relaxed_in": "r²SCAN", "starting_structure": "a calculated one from the Alexandria database"}, "ground_state": {"method": "r²SCAN", "program": "dft", "energy_above_hull_meV_per_atom": 0, "magnetic_order": "none"}, "notes_on_the_results": {"notes": ["Among the atoms of Ir, Vzz lies along 2 different directions.", "By Löwdin's projections in the DFT code, Ir's d orbitals hold 7.78 electrons, and dxy + dx²−y² − (dxz + dyz)/2 − dz² is −0.11, with z along the axis of Vzz. These counts move charge from anions to cations, so they compare only between sites with like neighbours, and to about 0.03 electron. A positive imbalance makes Vzz more positive, but uneven p orbitals, which aren't counted, often outweigh it.", "The gradient at Ir is less sure than the known error says.", "At Cu, Rh, S1 and S2, a coarser mesh of k-points may change the gradient by up to a quarter, or by 0.04 × 10²¹ V/m² where it is small."]}, "run_times": {"this_property": ["r²SCAN single point with electric field gradients (14 atoms, 800 k-points): 1.9 min on 4 vCPUs (Intel Xeon).", "r²SCAN single point with electric field gradients on a coarser k-mesh as a check (14 atoms, 7×7×7 k-mesh): 90 s on 4 vCPUs (Intel Xeon).", "r²SCAN single point (14 atoms, 7×7×7 k-mesh): 14 s on 16 vCPUs (AMD EPYC).", "Together these used 18 vCPU-minutes."]}}